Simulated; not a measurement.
{"formula": "C8H6N2S3", "space_group": "P2_1/c", "property": "Bader charges", "method": {"name": "r²SCAN+rVV10, with Bader's analysis of the density", "program": "our DFT code", "known_error": "In our tests on over 100 crystals, our DFT code's and VASP's mean charges of an element differed by 0.01 e in the median, and by about 0.3 e at most, in perchlorates, where our DFT code's match a calculation with all the electrons."}, "notes": ["Sites are numbered by element in the order of the structure's list, and are given only where an element's atoms differ by 0.05 e or more.", "A Bader charge is not an oxidation state: in a salt it's usually smaller, and in an alloy it also counts how the atoms share the space.", "Our own script averages the atoms' charges, and gives any maximum of the density on a bond between two like atoms of a non-metal or metalloid to those atoms."], "caution": "The crystal's structure or ground state is in some doubt; see the notes after the results.", "values": {"mean_charges_e": {"C": 0.07, "H": 0.27, "N": -1.32, "S": 0.15}, "charges_of_unlike_sites_e": {"C1": 0.09, "C2": -0.52, "C3": 0.4, "C4": 0.04, "C5": 0.01, "C6": -0.01, "C7": 0.54, "C8": -0.01, "H1": 0.48, "H2": 0.45, "H3": 0.09, "H4": 0.46, "H5": 0.07, "H6": 0.1, "S1": 0.31, "S2": 0.1, "S3": 0.04}, "mean_basin_volumes_Å3": {"C": 9.8, "H": 4.7, "N": 15.2, "S": 28.0}}, "structure": {"cell": {"a": 3.843, "b": 17.045, "c": 13.62, "beta": 97.37}, "sites": [["C", "4e", 0.0399, 0.1988, 0.3649], ["C", "4e", 0.1774, 0.6744, 0.5272], ["C", "4e", 0.2669, 0.6863, 0.7121], ["C", "4e", 0.3055, 0.6454, 0.623], ["C", "4e", 0.3964, 0.6555, 0.8036], ["C", "4e", 0.3907, 0.0415, 0.7775], ["C", "4e", 0.4314, 0.0827, 0.6892], ["C", "4e", 0.4817, 0.5724, 0.6327], ["H", "4e", 0.0959, 0.715, 0.2808], ["H", "4e", 0.1804, -0.0009, 0.5994], ["H", "4e", 0.2549, 0.5143, 0.2726], ["H", "4e", 0.3295, 0.0781, 0.5357], ["H", "4e", 0.3619, 0.6879, 0.8701], ["H", "4e", 0.5159, 0.5407, 0.5658], ["N", "4e", 0.0999, 0.7413, 0.2126], ["N", "4e", 0.3049, 0.0515, 0.6011], ["S", "4e", 0.0326, 0.2347, 0.4835], ["S", "4e", 0.2027, 0.6316, 0.4186], ["S", "4e", 0.2311, 0.1116, 0.3554]], "relaxed_in": "r²SCAN+rVV10", "starting_structure": "a measured one from the Crystallography Open Database"}, "ground_state": {"method": "r²SCAN+rVV10", "program": "our DFT code", "energy_above_hull_meV_per_atom": 181, "magnetic_order": "none"}, "notes_on_the_results": {"notes": ["The remaining notes are on the crystal's structure and ground state.", "In our tests on crystals of molecules, so narrow a gap in r²SCAN+rVV10 was typically 25 to 40% narrower than HSE06's, which may itself be too narrow."]}, "run_times": {"this_property": ["Our DFT code, r²SCAN+rVV10 single point with Bader charges (76 atoms, 60 k-points): 36 s on 16 vCPUs (AMD EPYC)."]}}